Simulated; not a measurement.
{"formula": "LaY2MgO", "space_group": "P4/mmm", "property": "electric field gradients and quadrupole couplings", "method": {"name": "r²SCAN", "program": "dft", "known_error": "In our tests on 74 crystals, 83 quadrupole couplings of various elements lay typically 10% from the measured ones, and within 25% four times in five, though small ones can be far off."}, "notes": ["The gradients are for atoms at rest. Vzz is the tensor's principal value of largest size. A coupling is the size of eQVzz/h, for the isotope's tabulated quadrupole moment Q (Stone, IAEA, INDC(NDS)-0833, 2021)."], "caution": "Some of these results are doubtful; see the notes after them.", "structure": {"cell": {"a": 4.846, "c": 5.123}, "sites": [["La", "1a", 0, 0, 0], ["Y", "2e", 0, 0.5, 0.5], ["Mg", "1c", 0.5, 0.5, 0], ["O", "1b", 0, 0, 0.5]], "relaxed_in": "r²SCAN", "starting_structure": "a calculated one from the Alexandria database"}, "values": {"sites": {"La": {"Vzz_1e21_V_per_m2": -5.84, "asymmetry": 0.0, "Vzz_axis": "along c (towards a neighbouring O)", "isotope": "139La", "quadrupole_coupling_size_MHz": 29.1, "highest_NQR_line_MHz": 6.24}, "Y": {"Vzz_1e21_V_per_m2": -4.98, "asymmetry": 0.61}, "Mg": {"Vzz_1e21_V_per_m2": -0.23, "asymmetry": 0.0, "isotope": "25Mg", "quadrupole_coupling_size_MHz": 1.13, "highest_NQR_line_MHz": 0.338}, "O": {"Vzz_1e21_V_per_m2": -1.19, "asymmetry": 0.0, "isotope": "17O", "quadrupole_coupling_size_MHz": 0.735, "highest_NQR_line_MHz": 0.22}}}, "ground_state": {"method": "r²SCAN", "program": "dft", "energy_above_hull_meV_per_atom": 61, "magnetic_order": "none"}, "notes_on_the_results": {"notes": ["At Y, Mg and O, a coarser mesh of k-points may change the gradient by up to a quarter, or by 0.04 × 10²¹ V/m² where it is small."]}, "run_times": {"this_property": ["r²SCAN single point with electric field gradients, 2 runs (5 atoms): 15 s (1,568 k-points) and 25 s (3,168 k-points) on 4 vCPUs (AMD EPYC)."]}}